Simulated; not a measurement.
{"formula": "Zn", "space_group": "P6_3/mmc", "property": "a first look at the mean thermal expansion and, from orthorhombic up, each axis's", "method": {"name": "quasi-harmonic phonons in a learned potential, starting from the crystal as relaxed in r²SCAN", "program": "the learned potential PET-OMAD", "settings": {"potential": "PET-OMAD"}, "run_in": "PET-OMAD", "in_general": "The potential, not DFT, relaxes the crystal, whose phonons are calculated with it pulled and pushed. Grüneisen's relation gives the expansion, at the volume of 0 K. A potential's phonons can change erratically with strain. Which axis expands most is often wrong. The potential gives the forces and stresses. Our own scripts relax the crystal and take its compliance and force constants by finite differences, phonopy interpolates those, and the scripts sum over the modes.", "caveats": ["In our test PET-OMAD ranked the axes rightly for only 11 of 22 crystals. It leaves out electrons, spins, defects, melting and other changes of phase, and any anharmonicity beyond the modes' shift with strain."]}, "structure": {"cell": {"a": 2.623, "c": 4.812}, "sites": [["Zn", "2c", "1/3", "2/3", 0.25]], "relaxed_in": "r²SCAN", "starting_structure": "a measured one from the Crystallography Open Database"}, "values": {"mean_linear_thermal_expansion_at_300_K_by_a_learned_potential_in_10⁻⁶/K": null, "mean_linear_thermal_expansion_from_300_to_1000_K_by_a_learned_potential_in_10⁻⁶/K": null, "mean_Grüneisen_parameter_at_300_K_by_a_learned_potential": null, "thermal_pressure_coefficient_at_300_K_by_a_learned_potential_in_MPa/K": null, "Reuss_bulk_modulus_at_300_K_by_a_learned_potential_in_GPa": null, "heat_capacity_at_constant_pressure_at_300_K_by_a_learned_potential_in_J/(K·mol_of_atoms)": null, "thermal_expansion_along_a_at_300_K_by_a_learned_potential_in_10⁻⁶/K": null, "thermal_expansion_along_b_at_300_K_by_a_learned_potential_in_10⁻⁶/K": null, "thermal_expansion_along_c_at_300_K_by_a_learned_potential_in_10⁻⁶/K": null}, "notes_on_the_results": {"notes": ["Thermal expansion, quasi-harmonic to first order, in the learned potential PET-OMAD, which learned PBEsol. The potential itself relaxed the crystal, to 14.18 Å³ per atom, and every value here is for that structure, which DFT didn't relax. The expansion isn't settled, since some modes change so steeply with strain that the approximation fails by 300 K, as it does near a soft mode or in a very anharmonic crystal. Taken at face value it gives a mean linear coefficient of 36.9 × 10⁻⁶/K. The numbers that follow may be far off, and aren't counted as results. The phonons are on a dense mesh, with the crystal pulled and pushed a little. The axes are those of its cell in P6_3/mmc, with a = 2.61 and c = 4.79 Å. The values along them are very unsure: the length of our pulls alone can part two equivalent directions by 10 × 10⁻⁶/K, as it did when hcp Zr was treated as orthorhombic. In our test PET-OMAD ranked the axes rightly for only 11 of 22 crystals. It leaves out electrons, spins, defects, melting and other changes of phase, and any anharmonicity beyond the modes' shift with strain.", "At 300 K the mean linear coefficient is 36.9 × 10⁻⁶/K: 57.5 across c and −4.2 along c. The mean coefficient is 32.9 at 100 K and 36.2 at 200 K. By 400 K its length along an axis has changed by over 1.7%, beyond which this first-order theory isn't trusted. At face value, and if the crystal stays solid, it gives an average of 37.3 from 300 to 1000 K, which isn't counted as a result. The modes and the stiffness are kept as at 0 K, so a real crystal's coefficient usually rises further when hot.", "At 300 K the coefficient is the mean Grüneisen parameter, 2.68, times the heat capacity, 2.82 J/(K cm³), over three times the bulk modulus, 68.2 GPa by Reuss's bound, all at the volume that zero-point motion gives at 0 K. The first two multiply to the thermal pressure coefficient, by which the pressure rises at fixed volume: 7.56 MPa/K.", "The lowest third of the modes, at 60 cm⁻¹ on average, have a Grüneisen parameter of 4.96, and add 23.3 × 10⁻⁶/K to the mean coefficient. For the middle third (107 cm⁻¹) those are 2.03 and 9.4, and for the highest (174 cm⁻¹) 0.94 and 4.2.", "If the cell were held, the thermal pressure would grow by 11.24 across c and 7.05 along c, in MPa/K. The compliances that turn that into strain, at the volume of 0 K, are S₁₁ + S₁₂ = 12.2, S₁₃ = −11.3 and S₃₃ = 35.6 per TPa.", "Zero-point motion changes the static crystal's volume by +0.66%, and warming to 300 K by a further +2.81%. That takes the bulk modulus from the static crystal's 73.0 GPa to 56.1. The heat capacity at 300 K is 24.2 J/(K·mol of atoms) at constant volume, and 26.4 at constant pressure."]}, "run_times": {"this_calculation": ["The learned potential PET-OMAD, relaxation (2 atoms): 9 s on 4 vCPUs (AMD EPYC).", "The learned potential PET-OMAD, relaxation, and quasi-harmonic phonons in supercells (2-atom unit cell): 15 s on 4 vCPUs (AMD EPYC).", "Together these used 96 vCPU-seconds."]}}